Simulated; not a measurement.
{"formula": "Zn3Ni2Mn4O12", "space_group": "C2/c", "property": "Bader charges", "method": {"name": "r²SCAN+U (U = 2.4 eV on Ni and 1.7 eV on Mn), with Bader's analysis of the density", "program": "our DFT code", "known_error": "In our tests on over 100 crystals, our DFT code's and VASP's mean charges of an element differed by 0.01 e in the median, and by about 0.3 e at most, in perchlorates, where our DFT code's match a calculation with all the electrons."}, "notes": ["Sites are numbered by element in the order of the structure's list, and are given only where an element's atoms differ by 0.05 e or more.", "A Bader charge is not an oxidation state: in a salt it's usually smaller, and in an alloy it also counts how the atoms share the space.", "Our own script averages the atoms' charges, and gives any maximum of the density on a bond between two like atoms of a non-metal or metalloid to those atoms.", "The remaining notes are on the crystal's structure and ground state.", "In our tests on oxides, the gap in r²SCAN with a U missed measured ones by 0.5 eV on average, and was about as often too wide as too narrow.", "r²SCAN+U can choose the wrong magnetic order, or give one to a crystal that really has none."], "structure": {"cell": {"a": 8.315, "b": 8.422, "c": 13.035, "beta": 107.79}, "sites": [["Zn", "4e", 0, 0.8646, 0.25], ["Zn", "8f", 0.1598, 0.3613, 0.5838], ["Ni", "8f", 0.0864, 0.2454, 0.1685], ["Mn", "4a", 0, 0, 0], ["Mn", "4c", 0.25, 0.25, 0], ["Mn", "8f", 0.1634, 0.493, 0.3338], ["O", "8f", 0.0229, 0.2248, 0.0041], ["O", "8f", 0.0747, 0.4946, 0.1775], ["O", "8f", 0.1043, -0.0005, 0.1632], ["O", "8f", 0.1562, 0.2703, 0.3293], ["O", "8f", 0.1733, 0.276, 0.843], ["O", "8f", 0.2385, 0.4942, 0.4865]], "relaxed_in": "r²SCAN+U (U = 2.4 eV on Ni and 1.7 eV on Mn)", "starting_structure": "a calculated one from the Materials Project"}, "values": {"mean_charges_e": {"Zn": 1.35, "Ni": 1.32, "Mn": 1.92, "O": -1.2}, "charges_of_unlike_sites_e": {"Mn1": 1.83, "Mn2": 1.83, "Mn3": 2.0, "O1": -1.21, "O2": -1.16, "O3": -1.2, "O4": -1.18, "O5": -1.21, "O6": -1.23}, "mean_basin_volumes_Å3": {"Zn": 10.7, "Ni": 8.6, "Mn": 7.2, "O": 11.6}}, "ground_state": {"method": "r²SCAN+U", "program": "our DFT code", "energy_above_hull_meV_per_atom": 12, "magnetic_order": "ferrimagnetic"}, "run_times": {"this_property": ["Our DFT code, r²SCAN+U single point with Bader charges (42 atoms, 120 k-points, spin-polarised): 2.2 min on 16 vCPUs (AMD EPYC)."]}}